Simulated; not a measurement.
{"formula": "C10H8CoN2S2", "space_group": "C2/c", "property": "surface energy and band edges", "of": {"face": "(1 1 -1)", "termination": "CoH, with H at 0.14 Å beneath it as cut"}, "method": {"name": "r²SCAN+rVV10 on a slab, with HSE06 for the band edges that are marked so", "program": "dft"}, "notes": ["The cut breaks 2.3 Co–S (2.25 Å) bonds per nm², for the two new faces together.", "The slab is bare and stoichiometric. A learned potential (PET-OMat) chose its cut and starting positions, from which r²SCAN+rVV10 relaxed it, with its middle held.", "The remaining notes are on the crystal's structure and ground state.", "Without a U, the gap in r²SCAN+rVV10 of a compound with moments on an open d shell can be several times too narrow.", "r²SCAN+rVV10 can choose the wrong magnetic order, or give one to a crystal that really has none."], "caution": "Some of these results are doubtful; see the notes after them.", "values": {"surface_energy_J_per_m2": null, "ionisation_energy_eV": null, "electron_affinity_eV": null}, "structure": {"cell": {"a": 10.443, "b": 10.743, "c": 9.808, "beta": 99.33}, "sites": [["N", "8f", 0.1449, -0.0103, 0.3195], ["H", "8f", 0.0927, 0.4703, 0.4362], ["H", "8f", 0.078, 0.1116, 0.1603], ["H", "8f", 0.2472, 0.2365, 0.7812], ["H", "8f", 0.228, 0.1149, 0.9884], ["Co", "4e", 0, 0.872, 0.25], ["C", "8f", 0.1499, 0.3406, 0.6048], ["C", "8f", 0.1629, 0.4484, 0.527], ["C", "8f", 0.1539, 0.0954, 0.2479], ["C", "8f", 0.2476, 0.3196, 0.7188], ["C", "8f", 0.2361, -0.0295, 0.4314], ["S", "8f", -0.0193, 0.2408, 0.9388]], "relaxed_in": "r²SCAN+rVV10", "starting_structure": "a measured one from the Crystallography Open Database", "slab": {"atoms": 276, "thickness_A": 18.8, "surface_cell": {"a": 13.12, "b": 14.98, "gamma": 61.9}}}, "ground_state": {"method": "r²SCAN+rVV10", "program": "dft", "energy_above_hull_meV_per_atom": 228, "magnetic_order": "antiferromagnetic"}, "notes_on_the_results": {"notes": ["The slab, or the cell that it's set against, may not have kept the crystal's state of spins and orbitals, since the slab has under a quarter of that cell's gap. So its figures are unreliable, and none is given as a value.", "The remaining notes are on the crystal's structure and ground state.", "The crystal's relaxation moved far from the starting structure.", "Its volume ends 10% smaller and its cell's c ends 15% shorter than in the measured structure from which it began. The calculation leaves out thermal and zero-point expansion."], "on_the_method": {"known_error": "None applies, since it gives no value."}}, "run_times": {"this_property": ["The learned potential PET-OMat, first guess at the structure, which DFT may not use (92 atoms): 22 s on 4 vCPUs (AMD EPYC).", "The learned potential PET-OMat, screening and relaxations of candidate slabs, 6 runs: from 13 s (at most 96 atoms) to 17 min (at most 200 atoms, 6 faces) on 16 vCPUs, summing to 39 min.", "r²SCAN+rVV10 relaxation in a fixed cell, 8 runs (spin-polarised, cell with vacuum): from 6.2 min (184 atoms, 4 k-points, 11 steps) to 19 min (276 atoms, 4 k-points, 14 steps) on 16 vCPUs (Intel Xeon), summing to 92 min.", "r²SCAN+rVV10 single point, 15 runs (spin-polarised): from 33 s (92 atoms, 12 k-points) to 10 min (276 atoms, 6 k-points, cell with vacuum) on 16 vCPUs (Intel Xeon), summing to 67 min.", "r²SCAN+rVV10 single point with band energies, 5 runs (spin-polarised): from 17 s (92 atoms, 8 k-points, bands at 1 k-point) to 16 min (276 atoms, 6 k-points, bands at 14 k-points, cell with vacuum) on 16 vCPUs (Intel Xeon), summing to 54 min.", "HSE06 single point with band energies (92 atoms, 6 k-points, bands at 2 k-points, spin-polarised): 1.7 min on 32 vCPUs (AMD EPYC).", "HSE06 single point (184 atoms, 4 k-points, spin-polarised, cell with vacuum): 29 min on 16 vCPUs (Intel Xeon).", "HSE06 single point, 3 runs (184 atoms, 4 k-points, spin-polarised, cell with vacuum): 18 to 21 min each on 32 vCPUs (Intel Xeon), summing to 58 min.", "Together these used 107 vCPU-hours.", "These runs were for 4 cuts of its faces together."]}}